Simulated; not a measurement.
{"molecule": "Sb(NMe2)", "what": "The cross section and rate for the ionisation of (dimethylamido)antimony by electrons, with its polarisability, in the gas", "formula": "C2H6NSb", "ligands": {"NMe2": "dimethylamido"}, "about": "Each species is calculated as one molecule in vacuum, in its lowest form found. Molecules are chosen to fill series, and some have never been made.", "series": ["The ions of M(NMe2), in the gas", "The ions of SbX, in the gas", "The ions of Sb(NMe2)ₙ, in the gas"], "method": {"structure": "The lowest form found of the neutral, a triplet, from starts that the learned potential OrbMol-v2 proposed. It was relaxed in ωB97X-D3(BJ), in PySCF.", "cross_section": "The binary-encounter-Bethe (BEB) model of Kim and Rudd (Phys. Rev. A 50, 3954), a formula with no fitted constant, on the binding and kinetic energies of Hartree–Fock orbitals from PySCF 2.15.1. Those are in def2-TZVP. The level with the largest share (94%) of the orbital that ωB97X-D3(BJ)'s ion lacks is moved to ωB97M-V's vertical ionisation energy, as is any that lies above that, and the others keep Hartree–Fock's energies, which are often too deep. The rates depend strongly on those levels, so they're rougher than the peak. It's the total over all the ions that a collision gives, but leaves out excitation followed by autoionisation. Orbitals of like energies are listed together. Atoms beyond Ne have that basis uncontracted, and SBKJC core potentials, after Huo and Kim (Chem. Phys. Lett. 319, 576). Ionisation from those cores is left out.", "on_G₀W₀'s_levels": "The same sum, on ωB97X-D3(BJ)'s orbitals in that basis, with their binding energies from PySCF's G₀W₀ (density-fitted, by analytic continuation), and with no level moved. Each estimates a band of the photoelectron spectrum, without spin–orbit coupling, though beyond about 20 eV a real band often breaks up into satellites. Levels that DFT puts deeper than 40 eV only keep DFT's energies, and are marked so. A level's make-up is Löwdin's, in the free atoms' orbitals. Each spin has levels of its own, which only roughly stand for the ion's multiplets.", "dipole_and_polarisability": "ωB97M-V without its VV10 term, in PySCF, with all electrons in x2c-TZVPPall and diffuse functions. The polarisability is the electronic part alone, from the dipole in small static fields."}, "checks_against_measurements": ["On 13 measured peak cross sections of main-group molecules (etchants, CO2 and halides of Si, Ga, Ge and Sn), BEB on Hartree–Fock's levels is off by a mean of 1.54 Å² (20.6%), and it misses the limits that were set beforehand (20% in values, 50% in their differences, and 85% of those with the right sign). Its mean signed error is -9.8%, and its largest is 3.71 Å². Its differences between related molecules are 38% off, and 10 of the 11 that are clearly not zero have the right sign. On those 13, BEB on G₀W₀'s levels is off by 22.7%, and misses the limits too. On 7 more (alcohols, oxides of nitrogen and C2H2), which are too few to judge, the two are off by 12.5% and 20.6%, or 16.1% and 19.5% with a rough value for SiMe4.", "The rates, and the cross sections away from the peak, aren't checked.", "On 240 measured photoelectron bands up to 20 eV, of 50 small closed-shell molecules with no metal (matched in order), G₀W₀ is off by a mean of 0.24 eV (1.6%) and at most 1.0 eV, which passes the limit of 3% that was set beforehand. On 58 measured first bands of closed shells, many with heavy atoms, G₀W₀ is off by a mean of 0.15 eV (1.3%) and at most 0.5 eV, which passes the limit of 3% that was set beforehand. Radicals' aren't checked.", "On 16 measured polarisabilities (of hydrides, halides, three metallocenes and OsO4), ωB97M-V is off by a mean of 0.31 Å³ (3.6%), which passes the limit of 6% that was set beforehand, as do its trends. It had no case like this one, so this counts as unchecked."], "doubts": ["Some of these results are doubtful; see the notes after them."], "vertical_ionisation_energy_eV": {"ωB97M-V": 6.96, "PBE0-D3(BJ)": 6.91, "r²SCAN-D4": 6.88, "B2GP-PLYP-D3(BJ)": 7.02, "CCSD(T)": 6.87}, "Hartree–Fock_orbitals_[binding_eV,kinetic_eV,electrons]": [[7.6, 20.9, 1, "moved to the ionisation energy"], [8.6, 11.5, 1], [9.2, 36.4, 1], [10.6, 32.0, 1], [11.1, 24.9, 1], [12.1, 32.6, 1], [14.1, 33.8, 2], [14.7, 22.0, 1], [14.7, 27.5, 2], [16.1, 22.2, 1], [16.4, 34.0, 2], [16.7, 25.8, 1], [17.1, 27.2, 1], [18.1, 25.8, 1], [19.5, 21.3, 1], [23.0, 35.3, 2], [25.9, 37.0, 2], [32.3, 46.1, 2], [306.1, 436.0, 4], [422.9, 601.9, 2]], "BEB_cross_section_Å²": {"8 eV": 0.215, "10 eV": 0.903, "12 eV": 1.82, "15 eV": 3.27, "20 eV": 5.95, "30 eV": 9.63, "50 eV": 12.3, "70 eV": 12.5, "100 eV": 11.9, "200 eV": 9.08, "500 eV": 5.18, "1000 eV": 3.1}, "its_peak": {"eV": 65, "Å²": 12.6}, "BEB_rate_coefficient_for_Maxwellian_electrons_m³_per_s": {"kT = 2 eV": {"value": 1e-15, "with_the_methods'_highest_and_lowest_ionisation_energies": [1e-15, 1.1e-15]}, "kT = 3 eV": {"value": 5.4e-15, "with_the_methods'_highest_and_lowest_ionisation_energies": [5.3e-15, 5.6e-15]}, "kT = 5 eV": {"value": 2.5e-14, "with_the_methods'_highest_and_lowest_ionisation_energies": [2.5e-14, 2.6e-14]}, "kT = 10 eV": {"value": 1e-13, "with_the_methods'_highest_and_lowest_ionisation_energies": [1e-13, 1.1e-13]}}, "on_G₀W₀'s_levels": {"G₀W₀_levels_[binding_eV,kinetic_eV,electrons,make-up]": [[7.0, 22.8, 1, "69% Sb 5p, 24% N 2p"], [8.2, 11.8, 1, "97% Sb 5p"], [8.5, 35.1, 1, "61% N 2p"], [9.6, 31.5, 1, "48% N 2p, 29% Sb 5p"], [10.9, 29.8, 1, "30% N 2p, 25% Sb 5p"], [11.5, 33.4, 1, "35% N 2p, 22% Sb 5p"], [13.4, 34.0, 2, "53% C 2p, 33% H 1s"], [14.0, 28.2, 2, "59% C 2p, 38% H 1s"], [14.2, 21.0, 1, "37% Sb 5s, 35% C 2p"], [15.0, 22.6, 1, "41% C 2p, 26% Sb 5s"], [15.3, 35.3, 2, "48% C 2p, 30% N 2p"], [15.6, 26.6, 2, "52% C 2p, 25% H 1s"], [16.8, 25.3, 1, "27% C 2p, 27% N 2p"], [17.4, 23.3, 1, "41% Sb 5s"], [20.5, 35.0, 2, "26% H 1s, 22% C 2s"], [23.1, 38.2, 2, "48% C 2s, 31% H 1s"], [27.6, 46.9, 2, "44% N 2s, 26% C 2s"], [280.2, 435.5, 4, "99% C 1s", "DFT's"], [392.1, 601.4, 2, "100% N 1s", "DFT's"]], "BEB_cross_section_Å²": {"8 eV": 0.183, "10 eV": 1.06, "12 eV": 2.12, "15 eV": 3.76, "20 eV": 6.83, "30 eV": 10.8, "50 eV": 13.6, "70 eV": 13.8, "100 eV": 13.0, "200 eV": 9.86, "500 eV": 5.6, "1000 eV": 3.35}, "its_peak": {"eV": 63, "Å²": 13.8}, "BEB_rate_coefficient_for_Maxwellian_electrons_m³_per_s": {"kT = 2 eV": 1.2e-15, "kT = 3 eV": 6.2e-15, "kT = 5 eV": 2.9e-14, "kT = 10 eV": 1.2e-13}, "agreement": "Its first level, at 7.04 eV, is 1% above ωB97M-V's vertical ionisation energy without its spin–orbit shift. Its peak is 10% above that on Hartree–Fock's levels, and its rate at kT = 3 eV is 15% above theirs."}, "in_ωB97M-V": {"dipole_moment_D": 0.9, "mean_polarisability_Å³": 12.5}, "atoms_in_ωB97X-D3(BJ)_Å": "Sb 0.000 0.000 0.000; C -2.975 -0.532 -0.045; N -1.714 -0.857 0.584; C -1.845 -1.479 1.883; H -2.809 -0.091 -1.030; H -3.563 0.181 0.553; H -3.583 -1.437 -0.180; H -2.418 -2.413 1.808; H -0.861 -1.723 2.291; H -2.360 -0.826 2.604", "notes_on_the_results": {"doubts": ["The singlet of Sb(NMe2) lies too close to its triplet to be sure of its spin.", "In the reference determinant of CCSD(T), Sb(NMe2)⁺ at the neutral's structure is a mixture of spins (⟨S²⟩ is 1.03, against 0.75 for a pure doublet), which makes CCSD(T) and B2GP-PLYP-D3(BJ) less sure."]}, "run_times": ["ωB97X-D3(BJ) relaxations of a neutral species, with its vibrations, and its single points in four functionals and with spin–orbit coupling, and its ions at that structure, its Hartree–Fock orbitals and its dipole in small fields, in PySCF (10 atoms): 860 s on 4 vCPUs (AMD EPYC).", "ωB97X-D3(BJ) single points of a neutral and its cation, with the neutral's Hartree–Fock orbitals and G0W0 levels, in PySCF (10 atoms): 64 s on 4 vCPUs (AMD EPYC)."]}